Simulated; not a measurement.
{"material": "amorphous SiO₂/largely crystalline HfO₂ with an oxide layer of 75% In and 25% Ta", "family": "dipole layers between amorphous silica and largely crystalline hafnia", "design": {"dopant": "Ta", "codopant": "In", "share": 75}, "added_cations_1e14_per_cm2": {"In": 5.44, "Ta": 1.81}, "method": "Learned potentials made this structure. NEP89 quenched the two films, and PET-MAD relaxed them, and then, with every mass set to 25 u, melted the middle of the stack at 5000 K, held it at 3200 K for 4.5 ps, cooled it to 1400 K in 9 ps and then to 100 K, and relaxed it. r²SCAN at 500 eV (PAW, Γ point, dipole correction) then relaxed it for up to 12 steps, towards 0.12 eV/Å. Atoms tagged 0 stayed where the potentials put them, and those tagged 2 moved as one body. The undoped stacks' and crystalline oxides' values were calculated beforehand in the DFT code, with the same PAW files. A threshold shift is the vacuum step of a blank, which is the same stack with a layer of HfO₂, less this stack's.", "check_against_measurements": "This method missed its check: for six elements, differences between mean shifts were 0.32 V off, where 0.25 was allowed and predicting no change gives 0.44. That supports a large change's direction, and not its size. The other quantities are unchecked. No measured shift was compared for In.", "limits": "There is no silicon channel, gate metal or fixed charge, and the layer was put at the interface by hand. The potentials have no explicit long-range electrostatics. PET-MAD's energies favour large dipoles more than r²SCAN's do, so it probably exaggerates differences between layers. The slab's free faces can set its gap. The melt's height is fixed by an assumed volume for each oxide, which the added thickness mostly repeats.", "note": "This is one small glass. Its step scatters from glass to glass by 0.6 to 1.2 V, depending on the layer, so only the mean of many is a prediction. A state's shares are as the DFT code divides it among the atoms, and another division would give other shares.", "zero_of_the_shifts": "The blank only adds HfO₂ to HfO₂, which should shift nothing, yet its vacuum step lies 0.26 ± 0.05 V from that of the stack with no layer, for an unknown cause. So the zero of these shifts is unsure by about that much, and those from the blank were mostly more negative than the measured ones. This layer's mean shift is negative from the blank and positive from the stack with no layer, so the calculation doesn't show which way it moves a threshold.", "threshold_shift_of_all_cells_V": {"mean": -0.159, "standard_error": 0.066, "cells": 127, "mean_from_the_stack_with_no_layer": 0.106}, "r2SCAN": {"vacuum_step_hafnia_less_silica_eV": -1.332, "slab_gap_eV": 3.047, "highest_filled_state_shares": {"O": 0.94, "Si": 0.0, "Hf": 0.04, "Ta": 0.0, "In": 0.02}, "lowest_empty_state_shares": {"O": 0.54, "Si": 0.04, "Hf": 0.05, "Ta": 0.02, "In": 0.36}, "threshold_shift_V": -0.057, "largest_force_left_eV_per_angstrom": 0.071, "dopants": {"In": {"effective_coordination_number": 4.57, "oxygen_bond_angstrom": 2.119, "share_of_its_oxygens_on_Si": 0.6, "share_of_its_oxygens_on_Hf": 0.5}, "Ta": {"effective_coordination_number": 4.9, "oxygen_bond_angstrom": 1.935, "share_of_its_oxygens_on_Si": 0.2, "share_of_its_oxygens_on_Hf": 0.8}}, "Si_O_Si_bridges": 41, "oxygens_on_one_Si": 14, "O_O_bonds": 0}, "structure_from_the_learned_potentials": {"cell_angstrom": [10.5, 10.5, 29.0], "elements": "O O O Si O O Si Si O O O O O O Si O O Si Si O O O Si O O Si Si Si Si O O O Si Si O O O O O O O O O Si O Si O O O O O O Si Si Si O Si O Si O Si O O Si O Si Si O O O O O O O Hf O O O Hf O O O Hf O O O O Hf Hf Hf O Hf Hf Hf O Hf Hf O Hf O Hf Hf O O O Hf Hf O O O O O Hf O O O Hf O O O Hf Hf O Hf O Hf Hf O O O O O O O O O Hf O O O O O O O O Ta In O In O O In O O O O O In Ta O In O In O O O", "tags": "0010101110110011100001100000111101010111100011001100110001111111000011002121222112111212221121211121112122122111121222122221211111122211222212121111111111111111111111", "positions_angstrom": [[1.993, 1.491, 8.74], [4.124, 2.274, 7.343], [0.8, 2.026, 16.209], [9.264, 4.665, 5.819], [8.643, 9.192, 10.138], [5.684, 2.677, 5.312], [4.804, 8.955, 9.082], [3.951, 4.206, 10.947], [6.341, 3.556, 14.217], [8.797, 4.752, 7.374], [8.748, 8.698, 14.574], [0.884, 5.849, 9.713], [2.145, 7.383, 7.803], [10.11, 0.345, 8.496], [5.935, 6.138, 9.49], [1.544, 9.633, 11.986], [3.67, 3.312, 9.628], [0.971, 0.713, 7.733], [4.201, 2.12, 5.737], [4.209, 0.537, 5.375], [8.827, 8.846, 5.829], [4.611, 3.427, 12.231], [8.642, 10.449, 9.073], [0.707, 1.694, 6.45], [6.186, 9.282, 5.808], [2.077, 8.446, 6.571], [9.853, 7.606, 6.138], [4.667, 9.713, 6.196], [4.8, 3.943, 13.779], [7.757, 2.9, 11.904], [6.601, 4.878, 8.693], [5.132, 7.368, 8.681], [0.854, 7.152, 8.768], [8.721, 2.457, 10.726], [7.365, 2.613, 7.443], [4.857, 5.478, 10.519], [4.688, 10.034, 7.785], [6.032, 9.365, 10.071], [2.279, 7.179, 11.54], [0.898, 8.45, 9.775], [8.979, 2.529, 14.866], [10.065, 7.369, 7.765], [2.804, 2.816, 5.164], [7.881, 3.848, 8.36], [3.691, 3.394, 14.872], [0.458, 5.1, 13.851], [1.689, 9.894, 7.175], [1.978, 3.761, 7.441], [6.604, 10.484, 14.164], [3.454, 9.078, 10.012], [3.549, 8.567, 5.895], [7.71, 10.076, 7.832], [0.096, 2.22, 14.729], [1.441, 5.807, 11.259], [2.926, 2.761, 8.31], [8.186, 3.61, 5.146], [1.425, 3.113, 6.056], [7.12, 6.949, 10.269], [7.789, 9.437, 13.56], [8.07, 1.18, 9.926], [7.253, 8.501, 10.725], [10.257, 2.137, 11.093], [0.222, 5.561, 12.301], [2.132, 8.624, 10.826], [9.304, 6.249, 5.402], [7.235, 2.443, 5.82], [7.643, 9.903, 6.221], [7.726, 0.898, 5.53], [8.77, 3.638, 9.639], [2.48, 4.616, 11.463], [0.268, 4.088, 5.486], [0.856, 7.983, 5.587], [8.412, 4.895, 23.802], [0.839, 8.61, 15.828], [1.868, 3.142, 23.426], [0.566, 0.875, 13.923], [8.41, 1.395, 23.797], [0.396, 10.143, 22.04], [9.783, 8.392, 22.327], [4.229, 1.448, 20.224], [7.71, 6.323, 16.42], [0.394, 3.144, 22.038], [6.087, 7.404, 17.097], [3.331, 7.521, 15.901], [9.738, 4.951, 20.182], [3.119, 10.15, 21.842], [4.285, 8.388, 20.27], [1.868, 10.143, 23.428], [1.869, 6.641, 23.421], [7.119, 6.642, 23.43], [5.071, 6.527, 18.675], [3.086, 3.069, 19.761], [4.534, 8.395, 22.324], [4.385, 10.11, 19.336], [3.163, 8.395, 23.794], [8.484, 9.934, 19.402], [8.711, 6.69, 19.462], [6.437, 0.128, 18.945], [7.115, 3.142, 23.426], [2.872, 0.062, 15.892], [8.396, 3.415, 19.739], [0.712, 4.788, 18.257], [0.72, 1.394, 23.854], [9.276, 1.46, 19.949], [3.163, 4.892, 23.792], [9.782, 1.393, 22.326], [10.38, 1.501, 18.018], [5.971, 8.396, 23.854], [5.644, 3.142, 22.036], [6.036, 8.242, 15.363], [2.6, 10.382, 18.553], [8.331, 1.106, 17.352], [4.88, 9.792, 15.25], [3.121, 6.644, 21.838], [7.336, 5.179, 19.253], [5.647, 6.644, 22.04], [4.53, 1.392, 22.326], [0.722, 4.896, 23.852], [9.46, 8.389, 20.253], [8.37, 10.143, 21.843], [7.118, 10.143, 23.426], [9.78, 4.893, 22.327], [8.413, 8.393, 23.8], [5.59, 4.54, 18.322], [0.722, 8.39, 23.853], [3.389, 6.578, 19.747], [2.367, 8.872, 17.232], [6.817, 3.453, 16.936], [2.013, 4.96, 19.728], [9.571, 3.457, 18.049], [10.012, 6.425, 17.915], [8.369, 6.643, 21.844], [0.397, 6.642, 22.032], [5.97, 4.893, 23.851], [2.124, 7.409, 18.528], [1.402, 2.61, 18.786], [4.534, 4.893, 22.322], [5.968, 1.392, 23.853], [3.116, 3.138, 21.839], [3.161, 1.394, 23.802], [4.449, 4.65, 20.145], [8.366, 3.146, 21.842], [2.104, 4.863, 16.821], [5.649, 10.144, 22.034], [10.106, 10.062, 18.281], [6.602, 1.628, 17.623], [3.138, 2.079, 16.37], [7.228, 8.518, 12.339], [7.871, 4.479, 15.453], [4.46, 5.522, 13.919], [0.713, 3.505, 13.971], [7.424, 1.833, 13.553], [5.313, 1.092, 16.346], [4.112, 3.058, 17.973], [6.554, 2.734, 19.258], [4.608, 9.088, 17.473], [3.776, 9.476, 13.7], [1.825, 9.63, 14.22], [3.328, 5.722, 15.51], [9.672, 5.502, 14.793], [10.456, 0.38, 11.947], [7.579, 8.156, 18.476], [9.562, 7.38, 15.916], [1.749, 5.898, 14.366], [8.614, 0.151, 12.793], [5.059, 5.485, 16.535]]}, "structure_after_r2SCAN": {"cell_angstrom": [10.5, 10.5, 29.0], "elements": "O O O Si O O Si Si O O O O O O Si O O Si Si O O O Si O O Si Si Si Si O O O Si Si O O O O O O O O O Si O Si O O O O O O Si Si Si O Si O Si O Si O O Si O Si Si O O O O O O O Hf O O O Hf O O O Hf O O O O Hf Hf Hf O Hf Hf Hf O Hf Hf O Hf O Hf Hf O O O Hf Hf O O O O O Hf O O O Hf O O O Hf Hf O Hf O Hf Hf O O O O O O O O O Hf O O O O O O O O Ta In O In O O In O O O O O In Ta O In O In O O O", "tags": "0010101110110011100001100000111101010111100011001100110001111111000011002121222112111212221121211121112122122111121222122221211111122211222212121111111111111111111111", "positions_angstrom": [[1.993, 1.491, 8.74], [4.124, 2.274, 7.343], [1.091, 2.055, 16.166], [9.264, 4.665, 5.819], [8.664, 9.141, 10.087], [5.684, 2.677, 5.312], [4.854, 8.959, 9.073], [4.016, 4.191, 10.926], [6.572, 3.567, 14.16], [8.797, 4.752, 7.374], [8.985, 8.619, 14.522], [0.922, 5.84, 9.705], [2.145, 7.383, 7.803], [10.11, 0.345, 8.496], [5.957, 6.148, 9.477], [1.693, 9.597, 11.996], [3.699, 3.291, 9.62], [0.971, 0.713, 7.733], [4.201, 2.12, 5.737], [4.209, 0.537, 5.375], [8.827, 8.846, 5.829], [4.757, 3.446, 12.182], [8.652, 10.427, 9.074], [0.707, 1.694, 6.45], [6.186, 9.282, 5.808], [2.077, 8.446, 6.571], [9.853, 7.606, 6.138], [4.667, 9.713, 6.196], [5.035, 3.959, 13.719], [7.96, 2.891, 11.935], [6.618, 4.88, 8.695], [5.188, 7.382, 8.65], [0.854, 7.152, 8.768], [8.826, 2.424, 10.693], [7.365, 2.613, 7.443], [4.854, 5.496, 10.475], [4.688, 10.034, 7.785], [6.06, 9.35, 10.098], [2.397, 7.147, 11.476], [0.928, 8.436, 9.795], [9.247, 2.538, 14.826], [10.065, 7.369, 7.765], [2.804, 2.816, 5.164], [7.881, 3.848, 8.36], [3.95, 3.413, 14.832], [0.706, 5.12, 13.849], [1.689, 9.894, 7.175], [1.978, 3.761, 7.441], [6.871, 10.464, 14.196], [3.492, 9.078, 9.967], [3.549, 8.567, 5.895], [7.71, 10.076, 7.832], [0.366, 2.247, 14.701], [1.529, 5.792, 11.23], [2.926, 2.761, 8.31], [8.186, 3.61, 5.146], [1.425, 3.113, 6.056], [7.129, 6.931, 10.294], [8.015, 9.399, 13.545], [8.105, 1.148, 9.957], [7.297, 8.484, 10.73], [10.384, 2.113, 10.979], [0.356, 5.6, 12.328], [2.204, 8.598, 10.8], [9.304, 6.249, 5.402], [7.235, 2.443, 5.82], [7.643, 9.903, 6.221], [7.726, 0.898, 5.53], [8.8, 3.607, 9.611], [2.545, 4.582, 11.459], [0.268, 4.088, 5.486], [0.856, 7.983, 5.587], [8.824, 4.895, 23.761], [1.094, 8.637, 15.825], [2.28, 3.142, 23.385], [0.818, 0.903, 13.885], [8.821, 1.396, 23.757], [0.808, 10.144, 22.0], [10.194, 8.393, 22.286], [4.612, 1.457, 20.181], [7.99, 6.307, 16.423], [0.806, 3.145, 21.998], [6.398, 7.426, 17.053], [3.587, 7.558, 15.889], [10.128, 4.954, 20.132], [3.531, 10.15, 21.802], [4.688, 8.385, 20.23], [2.28, 10.143, 23.387], [2.28, 6.642, 23.381], [7.531, 6.643, 23.389], [5.426, 6.528, 18.625], [3.463, 3.079, 19.729], [4.946, 8.395, 22.284], [4.709, 10.114, 19.309], [3.574, 8.395, 23.753], [8.855, 9.923, 19.35], [9.059, 6.69, 19.424], [6.79, 0.12, 18.916], [7.527, 3.142, 23.386], [3.135, 0.085, 15.898], [8.765, 3.411, 19.709], [1.058, 4.779, 18.251], [1.131, 1.394, 23.813], [9.65, 1.454, 19.904], [3.574, 4.892, 23.752], [10.194, 1.393, 22.286], [10.758, 1.497, 17.993], [6.383, 8.397, 23.814], [6.056, 3.142, 21.996], [6.281, 8.211, 15.298], [2.912, 10.392, 18.562], [8.687, 1.074, 17.303], [5.14, 9.781, 15.246], [3.533, 6.645, 21.798], [7.697, 5.168, 19.24], [6.059, 6.645, 21.999], [4.942, 1.392, 22.286], [1.133, 4.896, 23.811], [9.822, 8.385, 20.205], [8.782, 10.144, 21.802], [7.529, 10.143, 23.386], [10.192, 4.894, 22.286], [8.824, 8.393, 23.759], [5.959, 4.546, 18.266], [1.133, 8.391, 23.812], [3.765, 6.586, 19.715], [2.614, 8.891, 17.242], [7.15, 3.436, 16.885], [2.402, 4.958, 19.686], [9.926, 3.442, 18.025], [10.35, 6.407, 17.875], [8.781, 6.643, 21.803], [0.809, 6.643, 21.992], [6.382, 4.893, 23.81], [2.467, 7.436, 18.548], [1.772, 2.62, 18.751], [4.945, 4.893, 22.282], [6.38, 1.393, 23.812], [3.527, 3.139, 21.798], [3.573, 1.395, 23.761], [4.84, 4.653, 20.104], [8.778, 3.147, 21.802], [2.432, 4.879, 16.79], [6.06, 10.144, 21.993], [10.489, 10.05, 18.237], [6.964, 1.601, 17.588], [3.481, 2.096, 16.343], [7.356, 8.525, 12.341], [8.12, 4.49, 15.382], [4.714, 5.542, 13.867], [0.974, 3.525, 13.925], [7.669, 1.803, 13.566], [5.613, 1.087, 16.344], [4.466, 3.084, 17.941], [6.94, 2.726, 19.198], [4.91, 9.098, 17.446], [4.032, 9.544, 13.684], [2.078, 9.663, 14.21], [3.61, 5.758, 15.468], [9.945, 5.492, 14.827], [10.67, 0.422, 11.93], [7.955, 8.164, 18.407], [9.841, 7.383, 15.918], [2.009, 5.914, 14.342], [8.845, 0.107, 12.779], [5.355, 5.498, 16.48]]}, "run_times": ["melt and quench of 2 cells with the learned potential PET-MAD, 64 runs (166 atoms): 2,047 to 6,101 s each on 4 vCPUs (AMD EPYC, Intel Xeon).", "r²SCAN relaxation, 128 runs (166 atoms): 127 to 1,337 s each on 16 vCPUs (AMD EPYC, Intel Xeon).", "HSE06 single point, 4 runs (166 atoms): 655 to 1,292 s each on 16 vCPUs (AMD EPYC, Intel Xeon)."]}